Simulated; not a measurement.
{"formula": "Ti2Co2Rh2ZnAl", "space_group": "P-4m2", "property": "relaxed structure and formation energy", "method": {"name": "r²SCAN", "program": "dft", "known_error": "On magnetic metals in our tests, it missed measured formation enthalpies by 0.08 eV per atom and volumes by 2% on average. Its competing phases and elements may have used any of our builds. Put on one zero, their energies agreed within 0.13 meV per atom in nine of ten, but about one magnetic run in fifty ended in another state."}, "notes": ["A learned potential took the relaxation's first steps, and DFT finished it. No distortion of lower symmetry was looked for, except any that an order of spins or orbitals brings, so the crystal may be unstable against one.", "The hull is built from a list of measured and predicted phases of these elements, in the same method. Most of those were relaxed by a learned potential and then loosely by DFT, which in a few left the potential's cell as it was.", "In our tests the cohesive energies of 22 transition metals missed by 0.4 eV per atom on average, and a compound carries its elements' errors in proportion.", "The states at the Fermi level are averaged over about 0.1 eV.", "A label such as Ti1 counts that element's sites, in the structure's order.", "Our list of phases has no other structure of this formula, so none was compared.", "r²SCAN puts the magnetic metals Cr, Fe and Co too low in energy beside many of their compounds, so one that has been made can seem unstable, most of all where that element is among its competing phases. In our tests, the formation energies of CoSb, Co₂P, Zr₂Co, HfCo₂, FeGe, FeSi and Cr₃Si lay about 0.1 to 0.2 eV per atom above measured ones, but those of Pt's alloys with Cr or Fe (CrPt₃, FePt, FePt₃ and Fe₃Pt) lay about as far below.", "r²SCAN can give a metal moments that are too large, or that the real one lacks, and can choose the wrong order."], "values": {"formation_energy_eV_per_atom": -0.697, "energy_above_hull_meV_per_atom": 33, "cohesive_energy_eV_per_atom": 5.04, "band_gap_eV": 0.0, "states_at_fermi_level_per_eV_per_atom": 0.31, "unenhanced_sommerfeld_coefficient_mJ_per_K2_per_mol_of_atoms": 0.74, "density_g_per_cm3": 8.06, "volume_Å3_per_atom": 13.18, "magnetic_order": "antiferromagnetic", "kind_of_order_is_decided_in_this_method": true, "net_moment_μB_per_formula_unit": 0.0, "dimensions_of_bonding": 3, "is_polar": false, "nearest_neighbours_Å": {"Rh–Al": 2.56, "Ti–Rh": 2.56, "Ti–Co": 2.57, "Co–Zn": 2.58}, "neighbours": {"Ti1": "4 Co at 2.58 Å, 4 Rh at 2.59 Å, 4 Zn at 2.97 Å and 2 Al at 2.98 Å", "Ti2": "4 Rh at 2.56 Å, 4 Co at 2.57 Å, 4 Al at 2.97 Å and 2 Zn at 2.98 Å", "Co": "4 Ti (2 at 2.57 and 2 at 2.58 Å), 2 Al at 2.57 Å, 2 Zn at 2.58 Å and 6 Rh (1 at 2.95, 4 at 2.98 and 1 at 3.01 Å)", "Rh": "4 Ti (2 at 2.56 and 2 at 2.59 Å), 2 Al at 2.56 Å, 2 Zn at 2.59 Å and 6 Co (1 at 2.95, 4 at 2.98 and 1 at 3.01 Å)", "Zn": "4 Co at 2.58 Å, 4 Rh at 2.59 Å and 6 Ti (4 at 2.97 and 2 at 2.98 Å)", "Al": "4 Rh at 2.56 Å, 4 Co at 2.57 Å and 6 Ti (4 at 2.97 and 2 at 2.98 Å)"}, "lowest_mixture_of_other_formulas": [{"formula": "Co2TiAl", "space_group": "Fm-3m", "share_of_atoms": 0.5, "formation_energy_eV_per_atom": -0.604, "structure_is_from": "the Materials Project"}, {"formula": "TiRh2Zn", "space_group": "Fm-3m", "share_of_atoms": 0.5, "formation_energy_eV_per_atom": -0.856, "structure_is_from": "the Materials Project"}], "energy_above_that_mixture_meV_per_atom": 33}, "structure": {"cell": {"a": 4.207, "c": 5.959}, "sites": [["Ti", "1a", 0, 0, 0], ["Ti", "1c", 0.5, 0.5, 0.5], ["Co", "2g", 0, 0.5, 0.2508], ["Rh", "2g", 0, 0.5, 0.7456], ["Zn", "1b", 0.5, 0.5, 0], ["Al", "1d", 0, 0, 0.5]], "relaxed_in": "r²SCAN", "before_relaxation": {"source": "a calculated one from the Open Quantum Materials Database", "space_group": "P-4m2", "cell": {"a": 4.219, "c": 5.956}, "sites": [["Ti", "1a", 0, 0, 0], ["Ti", "1c", 0.5, 0.5, 0.5], ["Co", "2g", 0, 0.5, 0.2513], ["Rh", "2g", 0, 0.5, 0.7444], ["Zn", "1b", 0.5, 0.5, 0], ["Al", "1d", 0, 0, 0.5]]}}, "notes_on_the_results": {"notes": ["The formation energy is relative to ω-Ti (lower in r²SCAN than its usual form), ferromagnetic fcc Co (lower in r²SCAN than its usual form), fcc Rh, hcp Zn and fcc Al."]}, "run_times": {"relaxation_and_ground_state": ["The learned potential PET-OMat, first guess at the structure, which DFT may not use (8 atoms): 11 s on 4 vCPUs (AMD EPYC).", "r²SCAN single point, 2 runs (8 atoms, spin-polarised): 24 s (96 k-points) and 32 s (294 k-points, light settings) on 4 vCPUs (AMD EPYC).", "r²SCAN relaxation, 3 runs (spin-polarised): from 15 s (8 atoms, 392 k-points, 5 steps) to 43 s (16 atoms, 432 k-points, 5 steps) on 16 vCPUs, summing to 82 s.", "r²SCAN single point, 8 runs: from 10 s (8 atoms, 294 k-points, light settings) to 36 s (8 atoms, 810 k-points, spin-polarised) on 4 vCPUs (AMD EPYC), summing to 2.7 min.", "r²SCAN single point, 7 runs (spin-polarised): from 10 s (16 atoms, 144 k-points, light settings) to 44 s (16 atoms, 432 k-points) on 16 vCPUs, summing to 2.7 min.", "r²SCAN single point with band energies (16 atoms, 432 k-points, bands at 205 k-points, spin-polarised): 79 s on 16 vCPUs (AMD EPYC).", "Together these used 1.7 vCPU-hours."]}}